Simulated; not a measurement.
{"formula": "FeRuAl2", "space_group": "P2/m", "property": "orbital make-up of the electronic states", "method": {"name": "r²SCAN, with Löwdin's projections of the states", "program": "our DFT code", "known_error": "In our tests on 61 crystals, our DFT code and VASP agreed within 0.05 eV on a centre and 1 point on a share nine times in ten, but another choice of orbitals often changes a share by 10 to 60% of itself, and typically moves a centre by 0.1 eV, or by 0.3 for an early metal's d and 0.7 for a metal's p."}, "notes": ["Our DFT code projects the states on free atoms' orbitals, made orthogonal by Löwdin's method, and our own script averages over energy, so counts and shares are approximate.", "A shell's centre is the mean energy of the middle 80% of its filled states, over all its element's atoms, and its marks are the means around their 10% and 90% points. Its count includes its share of the bonds, so a formally empty shell has one too.", "Energies are from the Fermi level, and states are counted down to −12 eV, or −17 for Al 3p. A shell may have gaps between its marks, so its centre is a mean and needn't be a level. Weight in a distant band can pull a mark far out, and the centre too.", "Densities of states are of both spins, and are converged to about 5%, except beside narrow peaks and in dips. Those at the Fermi level are averaged over about 0.1 eV, so beside a steep edge they take in its tail.", "The rest of the states lies in shells that aren't named, such as most elements' outer s, or in no orbital, as between the atoms. Most metals' empty p shells aren't projected on, so their neighbours' counts and shares take in part of that weight.", "The remaining notes are on the crystal's structure and ground state.", "r²SCAN puts the magnetic metals Cr, Fe and Co too low in energy beside many of their compounds, so one that has been made can seem unstable, most of all where that element is among its competing phases.", "r²SCAN can give a metal moments that are too large, or that the real one lacks, and can choose the wrong order."], "caution": "The crystal's structure or ground state is in some doubt; see the notes after the results.", "structure": {"cell": {"a": 4.127, "b": 3.02, "c": 8.382, "beta": 93.89}, "sites": [["Fe", "2m", 0.2118, 0, 0.1141], ["Ru", "2m", 0.2707, 0, 0.6336], ["Al", "2n", 0.2315, 0.5, 0.3812], ["Al", "2n", 0.2805, 0.5, 0.8701]], "relaxed_in": "r²SCAN", "starting_structure": "a calculated one from the Alexandria database"}, "values": {"filled_shells": {"Fe 3d": {"electrons_per_atom": 6.9, "centre_eV": -2.38, "lower_mark_eV": -4.3, "upper_mark_eV": -0.6}, "Ru 4d": {"electrons_per_atom": 7.7, "centre_eV": -2.4, "lower_mark_eV": -5.1, "upper_mark_eV": -0.7}, "Al 3p": {"electrons_per_atom": 2.2, "centre_eV": -3.96, "lower_mark_eV": -7.5, "upper_mark_eV": -1.1}}, "states_at_the_fermi_level_per_eV_per_atom": 0.35, "mean_states_per_eV_per_atom_in_ranges_from_the_fermi_level": {"−1.5 to 0 eV": 0.85, "−0.3 to 0 eV": 0.56, "0 to 0.3 eV": 0.27, "0 to 1.5 eV": 0.44}, "shares_at_the_fermi_level_percent": {"Fe 3d": 45, "Ru 4d": 29, "Al 3p": 17, "the rest": 9}, "states_at_the_fermi_level_per_eV_per_atom_of_its_element": {"Fe 3d": 0.63, "Ru 4d": 0.41, "Al 3p": 0.12}}, "ground_state": {"method": "r²SCAN", "program": "our DFT code", "energy_above_hull_meV_per_atom": 80, "magnetic_order": "antiferromagnetic"}, "notes_on_the_results": {"notes": ["Within 1.5 eV of the Fermi level the density of states, per eV and atom and averaged over about 0.1 eV, is highest (1.35) at the lower end of that range. Within 1.5 eV of the Fermi level it is lowest (0.26) at +0.15 eV.", "The remaining notes are on the crystal's structure and ground state.", "The crystal's relaxation began in space group Pmma with 8 atoms in the primitive cell, and didn't keep that symmetry.", "Against the structure on which the magnetic orders were first compared, the lowest one's relaxation strains the crystal by up to 5.0% and shifts atoms by up to 0.17 Å."]}, "run_times": {"this_property": ["Our DFT code, r²SCAN single point with density of states (16 atoms, 300 k-points, 1,408-point k-mesh for the density of states, spin-polarised): 2.0 min on 16 vCPUs (AMD EPYC)."]}}